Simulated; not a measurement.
{"formula": "Y3Ga5O12", "space_group": "Ia-3d", "property": "large polarons", "method": {"name": "r²SCAN, by Fröhlich's model and Feynman's solution of it, from the band masses, the Born charges and the vibrations at Γ", "program": "dft", "known_error": "In our tests on six simple semiconductors and halides, the electrons' coupling lay within 20% of the value that follows from measurements in five (listed by Devreese, arXiv:cond-mat/0004497) and was half of it in CuCl (whose measured phonon we took from memory), and holes, edges of d or f bands and compounds of Pb, Bi or Po weren't tested."}, "notes": ["Masses are in electron masses, at the polar phonons' energy from each band edge, and α is the Fröhlich coupling. The model leaves out short-range forces, which can trap a carrier whatever its α.", "The remaining notes are on the crystal's structure and ground state.", "The gap in r²SCAN is typically 20 to 30% too narrow, by our tests."], "values": {"electron_frohlich_coupling": 1.5, "electron_polaron_binding_meV": 108, "electron_polaron_mass_m_e": 0.47, "hole_frohlich_coupling": 5.04, "hole_polaron_binding_meV": 386, "hole_polaron_mass_m_e": null, "mean_longitudinal_polar_phonon_meV": 71}, "structure": {"cell": {"a": 12.282}, "sites": [["Y", "24c", 0.125, 0, 0.25], ["Ga", "16a", 0, 0, 0], ["Ga", "24d", 0.375, 0, 0.25], ["O", "96h", 0.0276, 0.0552, 0.6499]], "relaxed_in": "r²SCAN", "starting_structure": "a measured one from the Crystallography Open Database"}, "ground_state": {"method": "r²SCAN", "program": "dft", "energy_above_hull_meV_per_atom": 0, "magnetic_order": "none"}, "notes_on_the_results": {"notes": ["ε∞ is 3.84 and ε₀ is 12.5, and 1/ε∞ − 1/ε₀, as a mean over directions, is 0.181. The longitudinal polar modes that screen most lie between 58 and 89 meV.", "Electrons, at Γ: the conductivity mass is 0.35, and α uses ⟨√m⟩² = 0.35. Summed over the polar modes, α is 1.50, and with a mean phonon of 71 meV the length √(ħ/2mω) is 12.4 Å. The polaron is bound by 108 meV, and its mass is 0.47.", "Holes, at Γ: the conductivity mass is 6.1, and α uses ⟨√m⟩² = 3.9, over 6 bands. Summed over the polar modes, α is 5.04, and with a mean phonon of 71 meV the length √(ħ/2mω) is 3.7 Å. The polaron is bound by 386 meV, and its mass is 24. The bands' mixing, which is left out, would make the polaron heavier. By direction and band, the masses run from about 0.53 to 13 or more, so one mass stands for them only roughly. So heavy a carrier, with so short a length, may really be a small polaron, which this model doesn't describe. Many carriers would lie further from the edge than the band was followed, so the conductivity mass and the polaron's mass are rough. The band is no ellipsoid, and by a rough estimate its warping could change the polaron's mass by over a fifth. So the polaron's mass counts as no value.", "Each band within 0.12 eV of an edge is calculated out to 0.4 Å⁻¹ from it, and interpolated smoothly between the calculated directions. The conductivity mass is from the carriers' mean squared speed in those bands, by Boltzmann's weights. Their kT is set to two fifths of the phonons' energy, so that a parabolic band's current would be carried at that energy.", "For the coupling and the range of masses, a band is taken as a parabola in each direction, which understates α and the polaron's mass where it flattens further out. Where it doesn't reach the phonons' energy, the parabola is fitted where it comes nearest to that, and is rough. In the coupling, a split-off band counts by its Boltzmann factor at 300 K, or is left out if it's over 0.04 eV away and flat in some direction. A polaron's mass is the conductivity mass times the factor that Feynman's whole solution gives for the ellipsoid that best fits its band."]}, "run_times": {"this_property": ["r²SCAN DFPT Γ-point phonons, permittivity and Born charges with their ground state (80 atoms, 3×3×3 k-mesh, 3×3×3 k-mesh for the density and further k-points of its own for the field's response): 7.0 min on 16 vCPUs (AMD EPYC).", "r²SCAN single point with band energies (80 atoms, 3×3×3 k-mesh, bands at 49 k-points): 62 s on 16 vCPUs (AMD EPYC).", "Together these used 2.1 vCPU-hours."]}}